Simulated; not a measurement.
{"material": "MgBr₂ on HfSe₂, parallel", "series": ["One layer on HfSe₂, parallel, on a common lattice: the upper layer changes", "MgBr₂ on one layer, parallel, on a common lattice: the lower layer changes"], "method": "Plane-wave PAW DFT in VASP, with static nuclei and a dipole correction, for a free-standing stack. It's relaxed in r²SCAN+rVV10 at 380 eV and 12×12 k-points, and again in each of rev-vdW-DF2, optB86b-vdW and LDA, on that method's own lattice. The layers are strained to one lattice, at which their tensions cancel, so there is no moiré. HSE06-D3(BJ) gives single points on the r²SCAN+rVV10 structures, at 350 eV and 9×9 k-points. Levels are generalised Kohn–Sham ones, on the mesh and the lines of symmetry, or for HSE06 on its mesh and at the main method's edges and valleys. Spin–orbit coupling is left out unless it's named, and starts with spin were tried in r²SCAN+rVV10. Each layer's type of structure is assumed, and it may never have been made in that form. The whole upper layer is shifted along the cell's long diagonal, and at each shift only its mean place in the plane is held. Each stacking keeps its symmetry, which in the hollows is threefold. Barriers and stresses are read from a Fourier series through those energies and slopes. Real bilayers switch by moving their walls, so the barrier gives no coercive field. The FFT grids are set by hand, so that compared runs share them, and VASP warns wherever one is under its accurate size.", "definitions": "In the eclipsed stacking the facing anions lie over each other, and the hollow ones are a third and two thirds of the cell's long diagonal from it. A stacking's letters are its planes' sites from the bottom, with capitals for the anions and a space between layers. Two layers are parallel if the sites run the same way from the first plane of each to its second. The binding energy is against the layers alone on the same lattice, per area of one interface, and a spacing is between the facing planes of atoms. The potential's step is the electrostatic potential in the vacuum above less that below, and so is positive where the dipole points up. An electron's vacuum level is that much higher below than above. The polarisation is the dipole per area, which is ε₀ times the step. The moved electrons are those that cross the middle of a gap as the layers are put together.", "known_errors": ["Against measurements, r²SCAN+rVV10's mean absolute error, as a share of their mean, is 16% for the steps of BN's and four dichalcogenides' parallel stacks of 2 to 6 layers (chiefly Wang et al., arXiv:2108.07659, and Cao et al., arXiv:2407.20303; 14 values, mostly too low; 18% in changes between like cases, with 13 of 16 the right way; mark met); 2.8% for a BN bilayer's steps up to 1.7 GPa (arXiv:2609.30491; 5 values, mostly too high; 13% in changes between like cases, with 10 of 10 the right way; mark met); 6% for the splittings at K between the layers of WSe₂ (2 values; 36% in changes between like cases, with 1 of 1 the right way; mark met); 7% for bilayers' shear modes (10 values, mostly too low; 29% in changes between like cases, with 4 of 4 the right way; mark met); 6% for their breathing modes (7 values, mostly too low; 48% in changes between like cases, with 5 of 5 the right way; mark met); 51% for a shear wall's width in WS₂ (Weston et al., arXiv:1911.12664, who don't define it; 1 value, too high; mark missed); 0.3% for hexagonal layers' lattice constants, against their bulk crystals' (11 values, mostly too high; 2.2% in changes between like cases, with 53 of 53 the right way; mark met); 1.6% for the distances between layers' middles, against their bulk crystals' (13 values, mostly too high; 3.4% in changes between like cases, with 67 of 67 the right way; mark met). The marks are our own, and were set beforehand.", "Barriers and binding energies weren't checked against measurements. In an early sample of these bilayers, the bridge's energy differs from the RPA's by 6% (40 cases, and 30% at worst) in r²SCAN+rVV10, and by 77% (40 cases, mostly above, and 124% at worst) in HSE06-D3(BJ). Neither the RPA nor HSE06-D3(BJ) has its own spacings, on which that energy depends steeply.", "The LDA has no long-range dispersion. Its binding energies in an early sample of bilayers differ from r²SCAN+rVV10's by 34% (144 cases, mostly below, and 50% at worst).", "In an early sample, Quantum ESPRESSO differs from VASP by 7% (47 cases, mostly below, and at worst −9.9 against +1.9 mV) in the step, and 11% (56 cases, mostly below, and 18% at worst) in the bridge's energy. Each such percentage is the sum of the differences' sizes over the sum of the values'. A later case can differ by more than the sample's worst.", "A Janus layer's own step differs between the codes through Quantum ESPRESSO's potentials, which were made for PBE. In one MoSSe layer its step is 11% under VASP's with PseudoDojo's and 5% over with SG15's, while harder potentials move VASP's by under 2%.", "Band edges and gaps weren't checked against measurements. These methods' gaps, HSE06's included, are usually under a free layer's quasiparticle gap."], "layers_from_the_bottom": [{"layer": "HfSe₂", "structure": "octahedral (T)", "r²SCAN+rVV10": {"own_lattice_constant_A": 3.748, "strain_percent": 0.68, "size_of_its_own_step_V": 0.0}}, {"layer": "MgBr₂", "structure": "octahedral (T)", "r²SCAN+rVV10": {"own_lattice_constant_A": 3.821, "strain_percent": -1.23, "size_of_its_own_step_V": 0.0}}], "symmetry": "The two hollow stackings aren't related by symmetry, so they can differ in energy, and their dipoles needn't be opposite.", "lattice_constant_A": {"r²SCAN+rVV10": 3.774, "rev-vdW-DF2": 3.769, "optB86b-vdW": 3.763, "LDA": 3.703}, "binding_energy_in_the_lower_hollow_meV_per_A2": {"r²SCAN+rVV10": 13.64, "LDA": 9.12}, "stackings": {"first hollow": {"sites": "AbC AbC", "spacing_A": {"r²SCAN+rVV10": 3.244, "rev-vdW-DF2": 3.178, "optB86b-vdW": 3.181, "LDA": 3.044}, "potential's_step_mV": {"r²SCAN+rVV10": 111.2, "rev-vdW-DF2": 130.4, "optB86b-vdW": 129.5, "LDA": 158.7, "HSE06-D3(BJ)": 87.2}, "upward_force_left_on_the_upper_layer_eV_per_A_per_cell": {"HSE06-D3(BJ)": -0.079}, "electrons_moved_up_1e12_per_cm2": {"r²SCAN+rVV10": [-2.53]}, "shear_mode_of_rigid_layers_per_cm": {"r²SCAN+rVV10": 14.3, "optB86b-vdW": 14.8, "LDA": 15.7}, "breathing_mode_of_rigid_layers_per_cm": {"r²SCAN+rVV10": 28.7, "rev-vdW-DF2": 29.6, "optB86b-vdW": 29.7, "LDA": 30.8}, "gap_eV": {"r²SCAN+rVV10": 1.025, "rev-vdW-DF2": 0.613, "rev-vdW-DF2 with spin–orbit coupling": 0.426, "optB86b-vdW": 0.605, "LDA": 0.397, "HSE06": 1.381}, "valence_and_conduction_edges_against_the_vacuum_above_eV": {"r²SCAN+rVV10": [-5.867, -4.842], "rev-vdW-DF2": [-5.634, -5.021], "rev-vdW-DF2 with spin–orbit coupling": [-5.443, -5.017], "optB86b-vdW": [-5.587, -4.982], "LDA": [-5.5, -5.104], "HSE06": [-6.087, -4.707]}, "their_places": {"r²SCAN+rVV10": ["Γ, with 100% and 0% on the layers from the bottom", "M, with 100% and 0% on the layers from the bottom"], "rev-vdW-DF2 with spin–orbit coupling": ["Γ, with 100% and 0% on the layers from the bottom", "M, with 100% and 0% on the layers from the bottom"], "HSE06": ["Γ, with 100% and 0% on the layers from the bottom", "M, with 100% and 0% on the layers from the bottom"]}}, "second hollow": {"sites": "AbC BcA", "energy_over_the_first_hollow_meV_per_cell": {"r²SCAN+rVV10": 7.82, "LDA": 13.49, "HSE06-D3(BJ)": 13.06}, "spacing_A": {"r²SCAN+rVV10": 3.31, "rev-vdW-DF2": 3.259, "optB86b-vdW": 3.259, "LDA": 3.145}, "potential's_step_mV": {"r²SCAN+rVV10": 68.5, "rev-vdW-DF2": 79.2, "optB86b-vdW": 78.3, "LDA": 81.8, "HSE06-D3(BJ)": 51.7}, "upward_force_left_on_the_upper_layer_eV_per_A_per_cell": {"HSE06-D3(BJ)": -0.075}, "electrons_moved_up_1e12_per_cm2": {"r²SCAN+rVV10": [-1.65]}, "shear_mode_of_rigid_layers_per_cm": {"r²SCAN+rVV10": 11.8, "optB86b-vdW": 11.7, "LDA": 11.3}, "breathing_mode_of_rigid_layers_per_cm": {"r²SCAN+rVV10": 28.6, "rev-vdW-DF2": 29.1, "optB86b-vdW": 29.2, "LDA": 29.5}, "gap_eV": {"r²SCAN+rVV10": 1.02, "rev-vdW-DF2": 0.608, "rev-vdW-DF2 with spin–orbit coupling": 0.421, "optB86b-vdW": 0.6, "LDA": 0.389, "HSE06": 1.377}, "valence_and_conduction_edges_against_the_vacuum_above_eV": {"r²SCAN+rVV10": [-5.9, -4.88], "rev-vdW-DF2": [-5.674, -5.066], "rev-vdW-DF2 with spin–orbit coupling": [-5.482, -5.061], "optB86b-vdW": [-5.628, -5.027], "LDA": [-5.559, -5.17], "HSE06": [-6.114, -4.737]}, "their_places": {"r²SCAN+rVV10": ["Γ, with 100% and 0% on the layers from the bottom", "M, with 100% and 0% on the layers from the bottom"], "rev-vdW-DF2 with spin–orbit coupling": ["Γ, with 100% and 0% on the layers from the bottom", "M, with 100% and 0% on the layers from the bottom"], "HSE06": ["Γ, with 100% and 0% on the layers from the bottom", "M, with 100% and 0% on the layers from the bottom"]}}, "bridge": {"sites": "midway between the hollows", "energy_over_the_first_hollow_meV_per_cell": {"r²SCAN+rVV10": 15.64, "LDA": 18.18, "HSE06-D3(BJ)": 22.93}, "spacing_A": {"r²SCAN+rVV10": 3.366, "LDA": 3.203}, "potential's_step_mV": {"r²SCAN+rVV10": 91.6, "LDA": 127.0, "HSE06-D3(BJ)": 71.6}, "upward_force_left_on_the_upper_layer_eV_per_A_per_cell": {"HSE06-D3(BJ)": -0.073}}, "eclipsed": {"sites": "AbC CaB", "energy_over_the_first_hollow_meV_per_cell": {"r²SCAN+rVV10": 61.52, "LDA": 54.51, "HSE06-D3(BJ)": 92.45}, "spacing_A": {"r²SCAN+rVV10": 3.831, "rev-vdW-DF2": 3.753, "optB86b-vdW": 3.747, "LDA": 3.678}, "potential's_step_mV": {"r²SCAN+rVV10": 84.2, "rev-vdW-DF2": 111.5, "optB86b-vdW": 112.1, "LDA": 125.4, "HSE06-D3(BJ)": 68.5}, "upward_force_left_on_the_upper_layer_eV_per_A_per_cell": {"HSE06-D3(BJ)": -0.068}}}, "sliding_between_the_hollows": {"change_in_the_step_from_the_first_to_the_second_mV": {"r²SCAN+rVV10": -42.7, "rev-vdW-DF2": -51.2, "optB86b-vdW": -51.1, "LDA": -76.8, "HSE06-D3(BJ)": -35.5}, "half_the_change_in_polarisation_pC_per_m": {"r²SCAN+rVV10": 0.189, "rev-vdW-DF2": 0.227, "optB86b-vdW": 0.226, "LDA": 0.34, "HSE06-D3(BJ)": 0.157}, "methods_agree_on_that_change's_sign": "yes", "methods_agree_on_the_lower_hollow": "yes", "barrier_from_the_lower_hollow_meV_per_cell": {"r²SCAN+rVV10": 15.88, "LDA": 18.96}, "barrier_from_the_lower_hollow_meV_per_A2": {"r²SCAN+rVV10": 1.287, "LDA": 1.596}, "barrier_from_the_higher_hollow_meV_per_cell": {"r²SCAN+rVV10": 8.05, "LDA": 5.46}, "largest_shear_stress_out_of_the_lower_hollow_MPa": {"r²SCAN+rVV10": 273.0, "LDA": 332.0}}, "r²SCAN+rVV10_along_the_long_diagonal": {"shift_from_the_eclipsed_stacking_A": [0.0, 1.089, 2.179, 2.723, 3.268, 3.813, 4.358, 5.447], "energy_meV_per_cell": [61.52, 39.18, 0.0, 8.11, 15.64, 13.03, 7.82, 40.21], "spacing_A": [3.831, 3.597, 3.244, 3.309, 3.366, 3.348, 3.31, 3.608], "potential's_step_mV": [84.2, 94.7, 111.2, 104.8, 91.6, 76.3, 68.5, 85.4]}, "r²SCAN+rVV10_structure_in_the_first_hollow": {"cell_A": [[3.2682, -1.8869, 0.0], [3.2682, 1.8869, 0.0], [0.0, 0.0, 24.0]], "fractional_positions": {"Se": "0.0000 0.0000 0.3048; 0.6667 0.6667 0.4337", "Hf": "0.3333 0.3333 0.3693", "Br": "0.0000 0.0000 0.5689; 0.6667 0.6667 0.6952", "Mg": "0.3333 0.3333 0.6321"}}, "run_times": ["r²SCAN+rVV10 relaxation in VASP, 15 runs (3 to 6 atoms): 65 to 538 s each on 8 vCPUs (AMD EPYC, Intel Xeon).", "r²SCAN+rVV10 relaxation in VASP, 6 runs (6 atoms): 312 to 378 s each on 16 vCPUs (AMD EPYC, Intel Xeon).", "r²SCAN+rVV10 single point and bands in VASP, 2 runs (6 atoms): 210 to 332 s each on 16 vCPUs (AMD EPYC).", "r²SCAN+rVV10 single points in VASP, 2 runs (6 atoms): 455 to 479 s each on 8 vCPUs (AMD EPYC).", "rev-vdW-DF2 relaxation in VASP, 18 runs (3 to 6 atoms): 18 to 421 s each on 8 vCPUs (AMD EPYC, Intel Xeon).", "rev-vdW-DF2 single point and bands in VASP, 2 runs (6 atoms): 145 to 217 s each on 8 vCPUs (AMD EPYC).", "rev-vdW-DF2 single point and bands with spin–orbit coupling in VASP, 2 runs (6 atoms): 334 to 630 s each on 16 vCPUs (AMD EPYC).", "rev-vdW-DF2 single points in VASP, 2 runs (6 atoms): 214 to 284 s each on 8 vCPUs (AMD EPYC).", "optB86b-vdW relaxation in VASP, 18 runs (3 to 6 atoms): 33 to 822 s each on 8 vCPUs (AMD EPYC, Intel Xeon).", "optB86b-vdW single point and bands in VASP, 2 runs (6 atoms): 145 to 153 s each on 8 vCPUs (AMD EPYC).", "optB86b-vdW single points in VASP, 2 runs (6 atoms): 241 to 348 s each on 8 vCPUs (AMD EPYC).", "LDA relaxation in VASP, 18 runs (3 to 6 atoms): 17 to 544 s each on 8 vCPUs (AMD EPYC, Intel Xeon).", "LDA single point and bands in VASP, 2 runs (6 atoms): 78 to 94 s each on 8 vCPUs (AMD EPYC).", "LDA single points in VASP, 2 runs (6 atoms): 120 to 151 s each on 8 vCPUs (AMD EPYC, Intel Xeon).", "HSE06-D3(BJ) single point in VASP, 4 runs (6 atoms): 796 to 1,711 s each on 32 vCPUs (AMD EPYC, Intel Xeon).", "r²SCAN+rVV10 single points with spin in VASP, 2 runs (6 atoms): 248 to 319 s each on 8 vCPUs (AMD EPYC).", "r²SCAN+rVV10 single points of the layers, together and alone, in VASP, 2 runs (6 atoms): 148 to 183 s each on 8 vCPUs (AMD EPYC, Intel Xeon)."]}